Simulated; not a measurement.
{"formula": "Pd2TaGa", "space_group": "P4/mmm", "property": "Bader charges", "method": {"name": "r²SCAN, with Bader's analysis of the density", "program": "our DFT code", "known_error": "In our tests on over 100 crystals, our DFT code's and VASP's mean charges of an element differed by 0.01 e in the median, and by about 0.3 e at most, in perchlorates, where our DFT code's match a calculation with all the electrons."}, "notes": ["A Bader charge is not an oxidation state: in a salt it's usually smaller, and in an alloy it also counts how the atoms share the space.", "Our own script averages the atoms' charges, and gives any maximum of the density on a bond between two like atoms of a non-metal or metalloid to those atoms.", "Electrons between the atoms, as in an electride, count as an atom's unless the density has a maximum there.", "The values leave out spin–orbit coupling."], "structure": {"cell": {"a": 2.883, "c": 7.318}, "sites": [["Pd", "2g", 0, 0, 0.2719], ["Ta", "1c", 0.5, 0.5, 0], ["Ga", "1d", 0.5, 0.5, 0.5]], "relaxed_in": "r²SCAN", "starting_structure": "a calculated one from the Alexandria database"}, "values": {"mean_charges_e": {"Pd": -0.77, "Ta": 0.99, "Ga": 0.54}, "mean_basin_volumes_Å3": {"Pd": 17.0, "Ta": 14.9, "Ga": 11.8}}, "ground_state": {"method": "r²SCAN", "program": "our DFT code", "energy_above_hull_meV_per_atom": 92, "magnetic_order": "none"}, "run_times": {"this_property": ["Our DFT code, r²SCAN single point with Bader charges (4 atoms, 3,468 k-points): 24 s on 4 vCPUs (AMD EPYC)."]}}